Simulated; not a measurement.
{"formula": "TaCo3Zn2", "space_group": "Cmmm", "property": "magnetic moments under pressure", "method": {"name": "r²SCAN, from cells of slightly less and more volume with the shape and atoms relaxed, at 0 K", "program": "dft", "known_error": "In our tests of r²SCAN on three strongly magnetic metals, the net moment's fall with pressure was within 12% of the measured one in two of them, but three times too small in YFe₂, and in 29 crystals whose d ln m/d ln V was 1 or more, another meta-GGA found no magnetic order in half, and typically differed by a factor of two in the rest."}, "notes": ["The values leave out spin–orbit coupling.", "The remaining notes are on the crystal's structure and ground state.", "r²SCAN puts the magnetic metals Cr, Fe and Co too low in energy beside many of their compounds, so one that has been made can seem unstable, most of all where that element is among its competing phases.", "r²SCAN can give a metal moments that are too large, or that the real one lacks, and can choose the wrong order."], "values": {"log_moment_slope_with_log_volume": 2.12, "hydrostatic_bulk_modulus_GPa": 167}, "structure": {"cell": {"a": 4.21, "b": 12.616, "c": 5.668}, "sites": [["Ta", "4i", 0, 0.1593, 0], ["Co", "4k", 0, 0, 0.263], ["Co", "8n", 0, 0.331, 0.2506], ["Zn", "2b", 0.5, 0, 0], ["Zn", "2c", 0.5, 0, 0.5], ["Zn", "4j", 0, 0.1685, 0.5]], "relaxed_in": "r²SCAN", "starting_structure": "a calculated one from the Alexandria database"}, "ground_state": {"method": "r²SCAN", "program": "dft", "energy_above_hull_meV_per_atom": 43, "magnetic_order": "antiferromagnetic"}, "notes_on_the_results": {"notes": ["With 2% less and more volume (steps of 0.02 in ln V), and the shape and atoms relaxed, in the same magnetic order, the pressure changes by +3.51 and −3.17 GPa, which is a bulk modulus of 167 GPa. Each 1% of volume changes a by 0.32%, b by 0.33% and c by 0.35%.", "The integral of the spin density's size, which is 0.69 μB per atom, changes by −4.30% when squeezed and by +4.19% when stretched, so d ln m/d ln V is 2.12."]}, "run_times": {"this_property": ["r²SCAN relaxation in a fixed cell, 8 runs (12 atoms, 576 k-points, spin-polarised): from 30 s (2 steps) to 2.7 min (4 steps) on 16 vCPUs, summing to 9.4 min."]}}